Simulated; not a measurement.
{"formula": "YIr2Si2", "space_group": "I4/mmm", "property": "phonon spectrum", "method": {"name": "harmonic phonons by finite displacements in r²SCAN", "program": "The DFT code for the forces and phonopy 4.13 for the interpolation, with our own scripts for the force constants and sums", "known_error": "In our tests on crystals that r²SCAN makes metals without moments, the entropy at 298 K was typically 2% from the measured one and at worst 13% too low (13 crystals), the highest optical frequency at Γ, without any longitudinal shift, typically 4% and at worst 14% (14), and the zone's boundary wasn't tested."}, "notes": ["The force constants are from frozen waves at 10 distinct wavevectors, on a superlattice that is at least 11 Å across.", "The electrons are smeared by 0.15 eV, which weakens any anomaly that comes from the Fermi surface.", "The sums over the modes are given whether or not the crystal survives to each temperature, and leave out anharmonicity, thermal expansion and the electrons' part.", "The k-points can move a metal's low modes far: in our tests a denser mesh raised one by half in one metal, and made a large imaginary one real in another.", "An instability that the Fermi surface causes between the calculated wavevectors could be missed, as could a weak one to a uniform strain.", "The Debye temperature is that of a Debye spectrum with the same mean frequency, and can lie far from the usual one, which rests on the sound waves.", "The dispersion's lines are in the reciprocal axes of the conventional cell, and run from Γ up to the wave that doubles the primitive cell. A point with * is interpolated, which is least sure for the lowest branches, and can make a real mode imaginary.", "Wavevectors q are in the reciprocal axes of the conventional cell.", "The values leave out spin–orbit coupling."], "caution": "The crystal's structure or ground state is in some doubt; see the notes after the results.", "values": {"has_imaginary_modes": false, "highest_frequency_cm-1": 487, "optical_frequencies_at_gamma_cm-1": [110, 126, 126, 160, 180, 180, 342, 352, 352, 365, 365, 487], "frequencies_at_zone_boundary_cm-1": {"q = (0, 0, 1)": [76, 76, 112, 121, 121, 126, 148, 172, 172, 350, 350, 357, 357, 390, 393], "q = (1/2, 1/2, 0)": [90, 103, 124, 126, 128, 138, 138, 166, 179, 335, 354, 365, 401, 407, 412], "q = (1/2, 0, 1/2)": [94, 104, 129, 131, 138, 149, 152, 162, 170, 333, 350, 360, 371, 384, 431]}, "dispersion_cm-1": {"(ζ, 0, 0)": {"ζ = 0": [0, 0, 0, 110, 126, 126, 160, 180, 180, 342, 352, 352, 365, 365, 487], "ζ = 1/4*": [63, 69, 100, 115, 138, 142, 152, 170, 182, 335, 352, 359, 363, 377, 458], "ζ = 1/2": [100, 101, 123, 138, 140, 147, 151, 164, 169, 332, 349, 360, 366, 392, 429], "ζ = 3/4*": [97, 99, 107, 123, 130, 137, 145, 163, 180, 350, 353, 356, 362, 387, 407], "ζ = 1": [76, 76, 112, 121, 121, 126, 148, 172, 172, 350, 350, 357, 357, 390, 393]}, "(ζ, ζ, 0)": {"ζ = 0": [0, 0, 0, 110, 126, 126, 160, 180, 180, 342, 352, 352, 365, 365, 487], "ζ = 1/8*": [44, 45, 80, 112, 128, 139, 155, 178, 180, 337, 352, 357, 368, 368, 469], "ζ = 1/4": [80, 81, 112, 132, 137, 148, 149, 169, 172, 332, 353, 371, 373, 381, 436], "ζ = 3/8*": [94, 97, 121, 135, 136, 136, 151, 164, 170, 332, 354, 368, 391, 399, 418], "ζ = 1/2": [90, 103, 124, 126, 128, 138, 138, 166, 179, 335, 354, 365, 401, 407, 412]}, "(0, 0, ζ)": {"ζ = 0": [0, 0, 0, 110, 126, 126, 160, 180, 180, 342, 352, 352, 365, 365, 487], "ζ = 1/4*": [27, 27, 45, 113, 125, 125, 158, 180, 180, 343, 352, 352, 364, 364, 479], "ζ = 1/2": [51, 51, 82, 118, 124, 124, 153, 178, 178, 349, 351, 351, 362, 362, 458], "ζ = 3/4*": [69, 69, 105, 122, 122, 124, 149, 174, 174, 350, 350, 359, 359, 364, 426], "ζ = 1": [76, 76, 112, 121, 121, 126, 148, 172, 172, 350, 350, 357, 357, 390, 393]}}, "density_of_states": {"bin_width_cm-1": 25, "percent_of_modes": [0, 0, 2, 9, 11, 20, 12, 5, 0, 0, 0, 0, 0, 7, 19, 7, 4, 3, 1, 0]}, "mean_frequency_cm-1": 228, "mean_frequency_by_element_cm-1": {"Y": 138, "Ir": 143, "Si": 359}, "debye_temperature_of_the_mean_frequency_K": 438, "widest_gap_cm-1": 146, "branch_groups": [{"branches": 9, "range_cm-1": [0, 185], "kinetic_energy_percent": {"Ir": 63, "Y": 33}}, {"branches": 6, "range_cm-1": [331, 487], "kinetic_energy_percent": {"Si": 94}}], "zero_point_energy_meV_per_atom": 42.4, "vibrational_free_energy_meV_per_atom": {"50 K": 42, "100 K": 39, "200 K": 25, "298 K": 0, "600 K": -115, "1000 K": -327}, "vibrational_entropy_J_per_K_mol_atoms": {"50 K": 2.2, "100 K": 8.4, "200 K": 19.6, "298 K": 27.9, "600 K": 44.2, "1000 K": 56.7}, "isochoric_heat_capacity_J_per_K_mol_atoms": {"50 K": 5.4, "100 K": 12.5, "200 K": 19.5, "298 K": 22.1, "600 K": 24.2, "1000 K": 24.7}, "isochoric_specific_heat_at_298_K_J_per_g_K": 0.209, "mean_on_site_force_constant_N_per_m": {"Y": 104, "Ir": 278, "Si": 220}, "rms_displacement_along_one_axis_at_298_K_Å": {"Y": 0.071, "Ir": 0.055, "Si": 0.062}, "rms_displacement_along_one_axis_at_0_K_Å": {"Y": 0.038, "Ir": 0.027, "Si": 0.043}, "rms_displacement_by_axis_at_298_K_Å": {"Y": {"c": 0.068, "perpendicular to c": 0.072}, "Ir": {"c": 0.064, "perpendicular to c": 0.049}, "Si": {"c": 0.061, "perpendicular to c": 0.062}}}, "structure": {"cell": {"a": 4.061, "c": 9.936}, "sites": [["Y", "2a", 0, 0, 0], ["Ir", "4d", 0, 0.5, 0.25], ["Si", "4e", 0, 0, 0.3778]], "relaxed_in": "r²SCAN", "starting_structure": "a calculated one from the Materials Project"}, "ground_state": {"method": "r²SCAN", "program": "dft", "energy_above_hull_meV_per_atom": 0, "magnetic_order": "none"}, "notes_on_the_results": {"notes": ["The zone's boundary is listed only where a wave doubles the cell. The softest mode there has 93% of its kinetic energy on Ir, and moves the atoms mostly perpendicular to c. Ir moves furthest.", "The remaining notes are on the crystal's structure and ground state.", "Learned potentials relaxed some other structures of this formula and put them higher, and DFT didn't calculate them, so one may still be lower."]}, "run_times": {"this_property": ["r²SCAN single point (5 atoms, 1,152 k-points): 9 s on 4 vCPUs (AMD EPYC).", "r²SCAN single point, 35 runs: from 11 s (5 atoms, 1,152 k-points) to 62 s (20 atoms, 288 k-points) on 16 vCPUs (AMD EPYC), summing to 21 min.", "phonopy, phonon spectrum and thermal properties from given force constants (5 atoms): 2 s on 4 vCPUs (AMD EPYC).", "phonopy, phonon density of states from given force constants (5 atoms): 1 s on 4 vCPUs (AMD EPYC).", "phonopy, phonon dispersion from given force constants (5 atoms): 2 s on 4 vCPUs (AMD EPYC).", "Together these used 5.6 vCPU-hours."]}}